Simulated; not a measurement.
{"formula": "BaPdSn2Ge", "space_group": "I4mm", "property": "relaxed structure and formation energy", "method": {"name": "r²SCAN", "program": "dft", "known_error": "On alloys and other crystals with few anions or none in our tests, it missed measured formation enthalpies by 0.05 eV per atom and volumes by 1.5% on average. Its competing phases and elements may have used one too. Put on one zero, their energies agreed within 0.13 meV per atom in nine of ten, but about one magnetic run in fifty ended in another state."}, "notes": ["A learned potential took the relaxation's first steps, and DFT finished it. No distortion of lower symmetry was looked for, except any that an order of spins or orbitals brings, so the crystal may be unstable against one.", "The values with spin–orbit coupling rest on a further run, with no atom moved. All the others leave it out.", "The hull is built from a list of measured and predicted phases of these elements, in the same method. Most of those were relaxed by a learned potential and then loosely by DFT, which in a few left the potential's cell as it was.", "In our tests the cohesive energies of 22 transition metals missed by 0.4 eV per atom on average, and a compound carries its elements' errors in proportion.", "The states at the Fermi level are averaged over about 0.1 eV.", "Our list of phases has no other structure of this formula, so none was compared.", "r²SCAN puts grey tin, the reference for Sn, about 0.1 eV per atom too far below white tin, the metal (against the real difference in Mehl et al., arXiv:2010.07168). So a metal's formation energy can be about 0.1 eV too high for each Sn atom, as our fit to measured intermetallics also finds, with a wide scatter. That changes its energy above the hull only where elemental Sn is a competing phase."], "values": {"formation_energy_eV_per_atom": -0.642, "energy_above_hull_meV_per_atom": 2, "cohesive_energy_eV_per_atom": 3.95, "band_gap_eV": 0.0, "states_at_fermi_level_per_eV_per_atom": 0.32, "unenhanced_sommerfeld_coefficient_mJ_per_K2_per_mol_of_atoms": 0.76, "density_g_per_cm3": 7.28, "volume_Å3_per_atom": 25.28, "magnetic_order": "none", "formation_energy_with_spin_orbit_eV_per_atom": -0.641, "band_gap_with_spin_orbit_eV": 0.0, "states_at_fermi_level_with_spin_orbit_per_eV_per_atom": 0.32, "dimensions_of_bonding": 3, "is_polar": true, "nearest_neighbours_Å": {"Pd–Ge": 2.51, "Pd–Sn": 2.71, "Ba–Ge": 3.52}, "neighbours": {"Ba": "4 Ge at 3.52 Å, 8 Sn (4 at 3.61 and 4 at 3.69 Å) and 4 Pd at 3.72 Å", "Pd": "1 Ge at 2.51 Å, 4 Sn at 2.71 Å and 4 Ba at 3.72 Å", "Sn": "2 Pd at 2.71 Å, 2 Ge at 2.96 Å, 4 Sn at 3.39 Å and 4 Ba (2 at 3.61 and 2 at 3.69 Å) [distorted cuboctahedron]", "Ge": "1 Pd at 2.51 Å, 4 Sn at 2.96 Å and 4 Ba at 3.52 Å"}, "lowest_mixture_of_other_formulas": [{"formula": "BaPdSn3", "space_group": "I4mm", "share_of_atoms": 0.667, "formation_energy_eV_per_atom": -0.674, "structure_is_from": "the Materials Project"}, {"formula": "BaPdGe3", "space_group": "I4mm", "share_of_atoms": 0.333, "formation_energy_eV_per_atom": -0.585, "structure_is_from": "the Materials Project"}], "energy_above_that_mixture_meV_per_atom": 2}, "structure": {"cell": {"a": 4.791, "c": 11.015}, "sites": [["Ba", "2a", 0, 0, 0], ["Pd", "2a", 0, 0, 0.3596], ["Sn", "4b", 0, 0.5, 0.2452], ["Ge", "2a", 0, 0, 0.5878]], "relaxed_in": "r²SCAN", "before_relaxation": {"source": "a calculated one from the Open Quantum Materials Database", "space_group": "I4mm", "cell": {"a": 4.83, "c": 11.125}, "sites": [["Ba", "2a", 0, 0, 0], ["Pd", "2a", 0, 0, 0.3612], ["Sn", "4b", 0, 0.5, 0.2456], ["Ge", "2a", 0, 0, 0.5891]]}}, "notes_on_the_results": {"notes": ["The formation energy is relative to bcc Ba, fcc Pd (ferromagnetic in r²SCAN, unlike the real metal; the moments lower that metal by about 10 meV per Pd atom), grey Sn and diamond Ge.", "The relaxed crystal is itself among the listed phases, one from OQMD.", "No moments survive from a start with parallel spins."]}, "run_times": {"relaxation_and_ground_state": ["The learned potential PET-MAD, first guess at the structure, which DFT may not use (5 atoms): 14 s on 4 vCPUs (AMD EPYC).", "r²SCAN single point, 4 runs (5 atoms): from 8 s (256 k-points, light settings) to 21 s (864 k-points) on 4 vCPUs (AMD EPYC), summing to 53 s.", "r²SCAN relaxation (5 atoms, 288 k-points, 5 steps): 15 s on 4 vCPUs (AMD EPYC).", "r²SCAN single point with band energies (5 atoms, 400 k-points, bands at 153 k-points): 30 s on 4 vCPUs (AMD EPYC).", "r²SCAN single point with density of states (5 atoms, 147 k-points, 1,176-point k-mesh for the density of states): 16 s on 4 vCPUs (AMD EPYC).", "r²SCAN+SOC single point with density of states (5 atoms, 147 k-points, 1,176-point k-mesh for the density of states): 23 s on 16 vCPUs (AMD EPYC).", "Together these used 15 vCPU-minutes."]}}